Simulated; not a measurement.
{"material": "amorphous In₉₃Si₇ oxide", "nominal_atomic_percent": {"In": 36.69, "O": 60.55, "Si": 2.76}, "how_its_cells_were_made": "The learned potential PET-MAD-S 1.6 cooled 6 melts of about 99 atoms (starting temperature 3300 to 3500 K) at 72 to 76 K/ps, with its pressure corrected to DFT's, to 45% of their starting temperature, and then to 300 K in a few ps. VASP, in r²SCAN+rVV10 without spin, then relaxed each glass's atoms and volume at 0 K. Springs kept the hot anions from pairing. So fast a quench leaves more disorder than a real glass has, and the composition may really crystallise or unmix.", "cell": "Number 4 of 6. One cell's values scatter about the glass's.", "atoms_in_the_cell": {"In": 36, "O": 60, "Si": 3}, "structure": {"method": "A learned potential's quench, last relaxed in r²SCAN+rVV10 by our DFT code.", "cubic_cell_side_angstrom": 10.876, "positions_angstrom": {"In": [[6.73, 2.4, 9.37], [4.82, 5.46, 3.97], [10.68, 7.52, 4.38], [1.97, 2.34, 9.66], [5.14, 9.83, 3.28], [7.46, 3.56, 6.29], [7.29, 5.76, 9.29], [1.28, 6.47, 9.56], [2.51, 7.68, 1.98], [1.9, 3.98, 5.1], [4.24, 4.62, 10.56], [5.87, 7.18, 1.43], [9.49, 0.27, 9.78], [0.57, 9.27, 7.17], [7.7, 6.85, 3.93], [7.08, 9.05, 10.34], [8.38, 0.07, 4.77], [9.13, 9.67, 2.11], [4.95, 2.21, 3.94], [2.59, 7.07, 5.89], [6.78, 1.06, 1.39], [2.28, 4.68, 2.15], [10.01, 6.76, 1.1], [4.0, 7.88, 8.91], [9.71, 3.64, 9.72], [8.39, 8.83, 7.03], [4.42, 3.67, 7.12], [10.16, 5.44, 6.91], [5.36, 0.01, 6.94], [1.34, 10.33, 3.75], [7.6, 4.05, 1.4], [9.81, 4.08, 4.06], [4.33, 10.4, 10.61], [10.32, 1.61, 6.69], [1.07, 9.59, 10.67], [10.72, 1.82, 1.89]], "O": [[8.39, 4.42, 8.08], [3.58, 3.79, 3.55], [10.61, 10.83, 0.74], [9.78, 10.44, 6.41], [8.19, 2.45, 10.86], [6.08, 2.12, 7.46], [9.16, 3.05, 2.42], [5.69, 5.25, 7.76], [6.33, 2.74, 2.44], [6.04, 7.16, 10.21], [1.27, 6.08, 0.99], [5.55, 9.35, 1.05], [3.37, 0.17, 7.45], [10.8, 7.84, 10.33], [6.21, 6.29, 5.33], [0.24, 4.91, 8.71], [8.19, 7.95, 1.24], [0.34, 2.72, 10.84], [6.98, 10.0, 6.09], [3.19, 2.39, 5.92], [8.61, 5.16, 5.39], [2.92, 6.51, 3.73], [1.79, 1.25, 2.52], [5.26, 9.59, 8.91], [10.05, 7.59, 6.82], [5.67, 3.68, 5.26], [8.82, 5.3, 10.86], [0.77, 5.94, 5.4], [6.67, 5.54, 2.59], [0.48, 10.44, 8.89], [3.28, 6.02, 9.42], [5.63, 1.12, 10.51], [1.33, 0.55, 5.62], [5.74, 7.85, 3.39], [4.86, 0.35, 4.84], [1.99, 7.83, 7.92], [10.86, 3.51, 5.94], [2.61, 0.68, 0.07], [6.25, 4.24, 10.43], [2.93, 8.67, 10.78], [8.84, 8.59, 4.27], [0.39, 8.47, 2.46], [10.16, 0.2, 3.4], [8.44, 9.55, 8.93], [3.02, 3.07, 0.88], [8.62, 2.07, 5.4], [9.28, 1.88, 8.5], [3.35, 5.14, 6.07], [9.63, 6.09, 3.09], [3.73, 3.21, 9.06], [0.84, 3.7, 3.26], [8.08, 10.63, 0.45], [1.37, 1.9, 7.75], [7.22, 10.66, 3.05], [1.36, 8.73, 5.25], [4.07, 5.92, 1.39], [3.07, 9.47, 2.88], [4.56, 7.61, 6.87], [4.37, 0.96, 2.1], [7.15, 7.24, 7.64]], "Si": [[5.87, 6.62, 6.85], [3.0, 1.52, 1.48], [2.39, 1.18, 6.67]]}}, "density": {"method": "The volume that VASP's r²SCAN+rVV10 gave after the learned potential's quench.", "known_error": "It was 4% from the measured density (root mean square) in 45 oxide glasses and dense films.", "g_per_cm3": 6.68}, "thermal_conductivity": {"method": "Calculated by the harmonic theory of Allen and Feldman, in r²SCAN+rVV10 without spin, by our plane-wave PAW DFT code. That relaxed the cell's atoms again at its volume, to 0.003 eV/Å, and found its force constants by perturbation theory, at 500 eV and Γ. They were interpolated to 4×4×4 wavevectors, with the long-ranged forces of the Born charges. A mode's diffusivity sums its couplings to the others by the heat flux, and we gave that sum's delta function a Gaussian's standard deviation of 1 meV, which is four spacings of the lower half of the modes. The modes have Bose–Einstein statistics, and the structure is frozen at every temperature. Anharmonicity, the long free paths of sound waves, any electrons' heat and a film's interfaces are left out.", "known_error": "It usually reads low, and it failed its check on films. For about 55 bulk oxide glasses at room temperature, it gave a median 0.8 of the measured value, and 0.65 to 1.1 for eight in ten. About a quarter of those were measured as diffusivities, which we multiplied by our own heat capacities. For 19 oxide and nitride films the median was 0.8 too, but that range was 0.5 to 1.6, and it predicted the changes between one laboratory's films no better than assuming none. In–Zn and In–Ga–Zn oxides read 0.45 to 0.75, and no oxide of Hf or Zr could be checked. Other temperatures are nearly unchecked, and the cold values can be much lower still, as Si₃N₄'s was at 100 K.", "at_300_k_w_per_m_k": 0.761, "along_x_y_and_z_at_300_k_w_per_m_k": [0.775, 0.75, 0.759], "by_temperature_w_per_m_k": {"100 K": 0.431, "150 K": 0.565, "200 K": 0.657, "250 K": 0.719, "300 K": 0.761, "400 K": 0.812, "500 K": 0.839, "600 K": 0.855}}, "dielectric_response": {"method": "Perturbation theory in r²SCAN+rVV10 by our DFT code, on a shifted 2×2×2 mesh, with the ions' part from the harmonic modes at Γ. One soft mode can dominate that part in a cell.", "known_error": "These weren't themselves checked against measurements. In 356 oxide cells both constants were a median 2% above those of a method in VASP, whose static constant erred by about 25% against measured oxides. That one was 1.6 to 1.8 times too high for five of nine films with much La or Zr, and only 0.4 to 0.6 of the four highest measured constants, those of Nb₂O₅, SrTa₂O₆, LaLuO₃ and a bismuth borate.", "electronic_dielectric_constant": 4.37, "static_dielectric_constant": 17.8, "mean_born_charges_e": {"In": 3.28, "O": -2.13, "Si": 3.29}}, "run_times": ["r²SCAN+rVV10 relaxation, perturbation theory with a field and Allen–Feldman sums in our DFT code (99 atoms): 682 s on 16 vCPUs (AMD EPYC)."]}